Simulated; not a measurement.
{"property": "capture of carriers at a defect's level", "host": "α-Al₂O₃", "formula": "Al2O3", "space_group": "R-3c", "defect": "Ge on a site of Al next to an interstitial H", "symbol": "Ge_Al–H_i", "level": "(0/-1)", "series": ["Capture at the levels of Ge_Al–H_i in α-Al₂O₃", "Capture at the (0/-1) level of Ge_Al in α-Al₂O₃, alone and with a neighbouring defect", "Capture at the (0/-1) level of H_i in α-Al₂O₃, alone and with a neighbouring defect"], "method": "Every value is calculated by DFT, and not measured, in our plane-wave PAW DFT code. Each is under its method's name: the screened hybrid HSE06; DD-r²SCAN, which is r²SCAN with a share of 1/ε∞ = 0.322 of unscreened exact exchange; the middle-range hybrid HISS; or plain r²SCAN, whose gap is too narrow. The cell has 190 sites, on r²SCAN's lattice, with one mean-value k-point and smooth cutoffs centred on 510 eV (HSE06 and HISS) and 540 eV (DD-r²SCAN and r²SCAN). Each charge's start came from a search of many sites, shapes and spins in r²SCAN and HSE06, on an earlier build. HSE06 relaxed those starts. To find two states that a downhill path joins, one charge's structure is then given the other charge and relaxed. Each method relaxed both states at those spins, and followed each along the line through the minima, with closed shells kept unpolarised. Lower electronic states were searched for at both minima's structures, and not at the other points. The points take a looser SCF tolerance than the default, which moved a test's energy by under 0.2 meV. Where the carrier leaves its orbital on the defect, the difference of the two curves is extended as a straight line. Levels have Kumagai and Oba's correction (Phys. Rev. B 89, 195205), and count from that method's own band edges. The ions beyond the cell are added, as a second vibration that a point charge displaces, to the relaxation energies, Huang–Rhys factors, light, barriers and cross-sections. Cross-sections follow Alkauskas, Yan and Van de Walle (Phys. Rev. B 90, 075202), on each method's anharmonic curves. All take HSE06's electron–phonon coupling with the bands within 26 meV of the edge, uncorrected for the cell's charge, and a point charge's Sommerfeld factor at HSE06's harmonic mean mass. That analysis is by our own code. There is no spin–orbit coupling, dispersion term, vibrational entropy or narrowing of the gap by vibrations.", "lab_check": {"result": "This kind missed most of the marks that were set before it was compared with measurements. Only its levels passed. The figures are HSE06's, mostly for Si, Ge and GaN, and no gate oxide or silicon nitride was checked.", "levels": "Passed in HSE06 and DD-r²SCAN, and missed in the other two. 55 of 57 were found, and missed by 0.13 eV on average (10% of the gap), and by up to 0.67. DD-r²SCAN's missed by 0.13, HISS's by 0.18 and r²SCAN's by 0.28. Differences within a host missed by 0.14 eV, which is 90% of their mean size, though those over 0.2 eV had the right sign in 93% of pairs. The only three in oxides (Ga₂O₃ and ZnO) were all about 0.4 eV too shallow (34 to 71% of their depth). HSE06's gaps of GaN and AlN are 8% too narrow, and the other hybrids' 5 to 16% too wide. Oxides' gaps may be further off.", "relaxation_energies": "Missed. 20 were too large by 0.17 eV on average (53% of the measured mean), as an offset and not a factor, and the other hybrids' were larger still. In GaN about 0.07 eV of that comes from how the measured ones are defined. Changes within a host were good to 28%, and those over 0.1 eV had the right sign in 96% of pairs. Ten phonon energies were 37% too low, largely as they leave out the ions beyond the cell.", "light": "Missed. All 16 energies were too low, by 0.45 eV on average (17%; DD-r²SCAN's missed by 12% and HISS's by 11%) and by up to 1.3 in ZnO, though changes over 0.2 eV within a host all had the right sign. Ten widths in GaN were within 11% on average, but their order was unreliable.", "cross_sections": "Missed badly. 30 of 44 got a value. The 16 that release under three times their relaxation energy were off by a median factor of 10, and by up to 10⁵. The other 14 were off by a median factor of about 6,000, and by up to 10¹⁰ or more, nearly all too low, as were all 7 at attractive centres.", "barriers": "Missed. The cross-sections' own had a value for only 11, which missed by 0.02 eV on average, or as much as their size. Of the 16 classical barriers on the curves, 8 were under 0.1 eV, and the rest were 0.12 to 2.3 eV. So a high barrier or a small cross-section here doesn't show that the real capture is slow."}, "known_error": "A random sample, of 69 levels of 25 defects, was repeated in HSE06 in a cell about twice as large, at one k-point. In gaps over 2 eV the levels moved by 0.3% of the gap on average, the relaxation energies by 1.5% of their mean and the barriers by 5% of theirs. In narrower gaps those were 1.3%, 7% and 27%, the last mostly in a few cases. Cross-sections typically moved under twofold, but at worst by over 10⁵ (in Ge). By the later, fuller set of those repeats, about one in nine distances between the minima, and one in seven Huang–Rhys factors, moved by 10% or more. Searching 26 crossings in all coordinates changed their barriers by about 20% of their mean, and lowered 5 by over 0.1 eV. In a small cell, VASP's HSE06 repeated 172 sums of the two relaxation energies to 0.3% of their mean in the wider gaps, and to 0.5% in the narrower. In one more it ended in another electronic state, and was 55% higher. A barrier that rests on an extended curve is rough. Searching 61 defects again, with three times the random moves, found a lower state at 7 of their 183 stable charges (4%).", "definitions": "Q is the mass-weighted distance along the straight line from the higher charge's minimum (x = 0) to the lower's (x = 1). A charge's relaxation energy is its energy at the other's structure above its own minimum. Its phonon energy is from the cell's curvature along Q about that minimum, and its Huang–Rhys factor counts the phonons in its relaxation. A barrier on the curves is the least classical energy at which the two states meet, with the carrier at its band's edge. Tunnelling or a crossing off the line can make a real activation energy far lower, and a repulsive centre's field adds to it. Marcus's is (released − λ)²/4λ, for the mean relaxation energy λ, where the two are within twofold. A capture is inverted if it releases more than the final charge's relaxation energy. Light's energies are vertical ones, between the level and that band's edge. They're given where they lie in the gap and both charges keep the carrier on the defect, and don't show that it glows. A width is at half height, for a Gaussian. It takes one vibration along the line for all those in the cell, and so is narrower than they would give wherever soft and stiff ones both take part. A cross-section is for direct capture by many phonons alone, into one final structure, and is the coefficient over √(3kT/m), with the density-of-states mass. It leaves out capture through excited or hydrogen-like states, other vibrations, Auger capture and light, so a real one can be far larger. The carrier is taken to be in its band, though many oxides trap holes by themselves. A host's atom between the sites, with an empty site beside it, has sometimes just swung aside by about 1 Å, with its bonds whole. A small v is a vacancy.", "notes_with_values_in_HSE06_unless_they_name_another_method": ["Some of these results are doubtful; see the notes after them."], "band_gap_eV": {"HSE06": 8.11, "DD-r²SCAN": 10.15, "HISS": 9.45, "r²SCAN": 7.15}, "level_above_valence_band_eV": {"HSE06": 5.8, "DD-r²SCAN": 6.84, "HISS": 6.46, "r²SCAN": 4.94}, "distance_between_the_minima_u½Å": {"HSE06": 3.62, "DD-r²SCAN": 4.42, "HISS": 4.34, "r²SCAN": 3.41}, "longest_move_of_an_atom_Å": {"HSE06": 0.35, "DD-r²SCAN": 0.43, "HISS": 0.43, "r²SCAN": 0.32}, "part_of_each_relaxation_energy_from_ions_beyond_the_cell_eV": 0.39, "states": [{"charge": 0, "net_spin_μB": 0, "structure_in_HSE06": "One H lies between the sites, with 1 Ge at 1.48 Å, 6 O at 2.10 to 2.17 Å and 1 Al at 2.22 Å. One Ge lies on a 6-fold site of Al, with 1 H at 1.48 Å and 6 O at 2.01 to 2.03 Å. Those two atoms are 1.48 Å apart.", "relaxation_energy_eV": {"HSE06": 1.8, "DD-r²SCAN": 1.99, "HISS": 1.98, "r²SCAN": 1.7}, "phonon_energy_meV": {"HSE06": 39, "DD-r²SCAN": 38, "HISS": 39, "r²SCAN": 38}, "Huang_Rhys_factor": {"HSE06": 40.0, "DD-r²SCAN": 46.0, "HISS": 45.0, "r²SCAN": 38.0}}, {"charge": -1, "net_spin_μB": 1, "structure_in_HSE06": "One H lies between the sites, with 1 Ge at 1.48 Å, 1 Al at 1.84 Å and 3 O at 2.05 Å. One Ge lies 0.48 Å from a 6-fold site of Al, with 1 H at 1.48 Å and 6 O at 1.95 to 2.46 Å. Those two atoms are 1.48 Å apart.", "relaxation_energy_eV": {"HSE06": 2.28, "DD-r²SCAN": 2.76, "HISS": 2.72, "r²SCAN": 2.17}, "phonon_energy_meV": {"HSE06": 34, "DD-r²SCAN": 32, "HISS": 31, "r²SCAN": 35}, "Huang_Rhys_factor": {"HSE06": 60.0, "DD-r²SCAN": 79.0, "HISS": 78.0, "r²SCAN": 54.0}}], "electron_capture": {"reaction": "Ge_Al–H_i(0) + e⁻ → Ge_Al–H_i(-1)", "centre": "neutral", "energy_released_eV": {"HSE06": 2.32, "DD-r²SCAN": 3.31, "HISS": 2.99, "r²SCAN": 2.21}, "barrier_rests_on_an_extended_curve_in": "DD-r²SCAN and HISS", "barrier_on_the_curves_eV": {"HSE06": 0.0, "DD-r²SCAN": 0.03, "HISS": 0.01, "r²SCAN": 0.0}, "Marcus's_barrier_eV": {"HSE06": 0.01, "DD-r²SCAN": 0.09, "HISS": 0.04, "r²SCAN": 0.01}, "emitted_light_eV": {"DD-r²SCAN": 0.55, "HISS": 0.27}, "absorbed_light_that_frees_the_carrier_eV": {"HSE06": 4.11, "DD-r²SCAN": 5.3, "HISS": 4.97, "r²SCAN": 3.92}, "direct_multiphonon_cross_section_at_300_K_cm²": {"HSE06": 1.8e-14, "DD-r²SCAN": 1e-14, "HISS": 1.9e-14, "r²SCAN": 1.6e-14}, "its_range_among_the_hybrids_in_decades": 0.3, "in_HSE06": {"coupling_eV_per_u½Å": 0.04, "coupling_taken_at": "Ge_Al–H_i(-1)", "Sommerfeld_factor_at_300_K": 1.0, "coefficient_at_300_K_cm³_per_s": 3.3e-07, "cross_section_cm²": {"150 K": 2.8e-14, "450 K": 1.3e-14}, "its_activation_energy_near_300_K_eV": -0.02}}, "hole_capture": {"reaction": "Ge_Al–H_i(-1) + h⁺ → Ge_Al–H_i(0)", "centre": "attractive", "energy_released_eV": {"HSE06": 5.8, "DD-r²SCAN": 6.84, "HISS": 6.46, "r²SCAN": 4.94}, "barrier_on_the_curves_eV": {"HSE06": "over 2.5", "DD-r²SCAN": "not found, as the level stops moving", "HISS": "not found, as the level stops moving", "r²SCAN": "over 2.5"}, "Marcus's_barrier_eV": {"HSE06": 1.74, "DD-r²SCAN": 2.1, "HISS": 1.79, "r²SCAN": 1.16}, "emitted_light_eV": {"HSE06": 4.0, "DD-r²SCAN": 4.85, "HISS": 4.48, "r²SCAN": 3.23}, "its_width_at_0_K_eV": {"HSE06": 0.62, "DD-r²SCAN": 0.59, "HISS": 0.59, "r²SCAN": 0.62}, "absorbed_light_that_frees_the_carrier_eV": {"HSE06": 8.07, "DD-r²SCAN": 9.6, "HISS": 9.18, "r²SCAN": 7.1}, "doubts_on_the_cross_section": "In HSE06 the capture releases over three times its relaxation energy, where one vibration gives far too little, and other routes usually take over. An attractive centre often captures much faster through its hydrogen-like states.", "direct_multiphonon_cross_section_at_300_K_cm²": {"HSE06": "under 1e-24", "r²SCAN": "under 1e-24"}, "in_HSE06": {"coupling_eV_per_u½Å": 0.019, "coupling_taken_at": "Ge_Al–H_i(0)", "Sommerfeld_factor_at_300_K": 15.0}}, "agreement_between_methods": {"the_level_lies": {"in the gap's upper half": "HSE06, DD-r²SCAN, HISS and r²SCAN"}, "the_lower_barrier_on_the_curves_is": {"the electron's": "HSE06 and r²SCAN"}, "the_electron's_capture_is": {"inverted": "HSE06, DD-r²SCAN, HISS and r²SCAN"}, "the_hole's_capture_is": {"inverted": "HSE06, DD-r²SCAN, HISS and r²SCAN"}, "range_of_λ_among_the_hybrids_as_percent_of_its_mean": 15}, "atoms_in_HSE06": {"orbital_that_takes_the_carrier": "By Löwdin's projections at x = 0.5 and one k-point, which can make like atoms differ, it has 50% on Ge1 (mostly s), 7% on O2 (mostly p), 7% on O3 (mostly p), 7% on O1 (mostly p) and 7% on H1 (mostly s), and 1% on the half of the atoms that is furthest from the defect.", "bonds_and_near_distances_that_change_most_Å_from_0_to_-1": ["O1–Ge1 2.014 → 2.459", "O3–Ge1 2.014 → 2.460", "O2–Ge1 2.014 → 2.459", "Al1–H1 2.216 → 1.842", "Al3–O3 1.902 → 1.801", "Al2–O1 1.902 → 1.801"], "columns": "atom | place at x = 0, in Å from the defect's middle | move to x = 1, in Å | moments at x = 0 and 1, in μB | Bader charges likewise", "nearest_atoms": ["H1 | 0.00 0.00 -0.74 | 0.00 0.00 -0.35 | 0.00 0.03 | -0.31 -0.48", "Ge1 | 0.00 0.00 0.74 | 0.00 0.00 -0.34 | 0.00 0.43 | 2.28 1.76", "O1 | -0.72 -1.26 2.14 | -0.03 -0.11 0.16 | 0.00 0.06 | -1.61 -1.68", "O2 | -0.73 1.25 2.14 | -0.08 0.08 0.16 | 0.00 0.06 | -1.61 -1.68", "O3 | 1.45 0.01 2.14 | 0.11 0.03 0.16 | 0.00 0.06 | -1.61 -1.68", "O4 | -1.92 0.10 0.10 | 0.01 0.01 -0.06 | 0.00 0.07 | -1.64 -1.62", "O5 | 0.88 -1.72 0.10 | -0.01 0.01 -0.06 | 0.00 0.07 | -1.64 -1.62", "O6 | 1.05 1.62 0.10 | 0.00 -0.01 -0.06 | 0.00 0.07 | -1.64 -1.62", "O7 | 1.67 -0.11 -2.12 | 0.07 0.00 -0.05 | 0.00 0.01 | -1.72 -1.72", "O8 | -0.74 1.50 -2.12 | -0.04 0.06 -0.05 | 0.00 0.01 | -1.72 -1.72", "O9 | -0.93 -1.39 -2.12 | -0.03 -0.06 -0.05 | 0.00 0.01 | -1.72 -1.72", "Al1 | 0.00 0.00 -2.96 | 0.00 0.00 0.03 | 0.00 0.01 | 2.59 2.58", "Al2 | -2.40 -1.36 3.02 | 0.01 -0.01 0.03 | 0.00 0.00 | 2.59 2.58", "Al3 | 2.38 -1.39 3.02 | 0.01 0.02 0.03 | 0.00 0.00 | 2.59 2.59"]}, "curves_in_HSE06": {"columns": "x | Q in u½Å | the cell's energy in eV above its own minimum, of Ge_Al–H_i(0) | of Ge_Al–H_i(-1). Brackets mark a point that the curve leaves out, as one charge's electrons are changing their state there or before it, and a dash one that wasn't obtained.", "points": ["-0.81 | -2.95 | 2.651 | –", "-0.64 | -2.31 | 1.445 | –", "-0.45 | -1.64 | 0.640 | –", "-0.28 | -1.00 | 0.209 | (2.899)", "0.00 | 0.00 | 0.000 | 1.880", "0.25 | 0.90 | 0.124 | 1.029", "0.50 | 1.81 | 0.433 | 0.446", "0.75 | 2.71 | 0.868 | 0.110", "1.00 | 3.62 | 1.402 | 0.000", "1.28 | 4.64 | 2.124 | 0.140", "1.58 | 5.72 | 3.066 | 0.611", "1.87 | 6.77 | 4.204 | 1.421", "2.16 | 7.81 | 5.637 | 2.631"]}, "host_crystal": {"primitive_cell_Å": ["-4.7596 0.0000 0.0000", "2.3798 -4.1219 0.0000", "-2.3798 1.3740 4.3321"], "supercell_matrix": [[-2, -3, -1], [0, 2, -1], [3, 0, -1]], "nearest_image_Å": 12.7, "means_over_directions_in_r²SCAN": {"optical_permittivity": 3.1, "static_permittivity": 10.1, "mean_longitudinal_optical_phonon_meV": 108}, "masses_of_one_band_and_valley_in_HSE06": {"electron": {"density_of_states": 0.38, "harmonic_mean": 0.38}, "hole": {"density_of_states": 2.1, "harmonic_mean": 0.9}}}, "notes_on_the_results": {"notes_with_values_in_HSE06_unless_they_name_another_method": ["In DD-r²SCAN and HISS the level stops moving along the line before it reaches the valence band. An excited state, which an extended curve may follow, or other motions could still take it there, so this doesn't show that holes are captured slowly.", "In r²SCAN the bound on the hole's barrier holds only on this straight line. Two parabolas with the mean relaxation energy would cross at under half that height, so a bent path may be far lower."]}, "run_times": ["HSE06 relaxation and search for lower electronic states in our DFT code, 3 runs (191 atoms): 20 to 27 s each on one H100.", "HSE06 in our DFT code: both charges' relaxations, the points of both curves, and the searches for lower electronic states (191 atoms): 140 s on one H100.", "HSE06 relaxation of the perfect supercell, and band edges in the primitive cell, in our DFT code (190 atoms): 22 s on one H200.", "HSE06 electron–phonon couplings with the band edges in our DFT code (191 atoms): 104 s on one H100.", "DD-r²SCAN in our DFT code: both charges' relaxations, the points of both curves, and the searches for lower electronic states (191 atoms): 193 s on one H100.", "DD-r²SCAN relaxation of the perfect supercell, and band edges in the primitive cell, in our DFT code (190 atoms): 14 s on one H200.", "HISS in our DFT code: both charges' relaxations, the points of both curves, and the searches for lower electronic states (191 atoms): 186 s on one H100.", "HISS relaxation of the perfect supercell, and band edges in the primitive cell, in our DFT code (190 atoms): 28 s on one H200.", "r²SCAN in our DFT code: both charges' relaxations, the points of both curves, and the searches for lower electronic states (191 atoms): 625 s on 32 vCPUs (AMD EPYC 9755).", "r²SCAN relaxation of the perfect supercell, and band edges in the primitive cell, in our DFT code (190 atoms): 12 s on 32 vCPUs (AMD EPYC)."]}